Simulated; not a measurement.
{"series": "H replaced by Br (1 for each (1×1) cell), on H-ended (111) faces of the class: group IV", "what_changes": "the material, and with it the slab's cell and thickness", "about": "These values are gathered from the members' own records, and the series may have further members that aren't given here. A pair of members is compared in the methods that have both. The methods disagree on it if two put it in opposite orders, each by more than any stated margin, and it's otherwise too close to tell if one is within that margin. Signs are counted likewise. A percentage is null where the mean size is within the margin. Agreement between methods doesn't show that they're right.", "quantities": [{"quantity": "the mean energy of H(surface) + HBr(g) → Br(surface) + H₂(g), in eV"}, {"quantity": "the rise of the vacuum level over the slab's inside, in eV", "methods_and_checks": [{"for": ["Ge(111), with one H on each top Ge atom, at 7.2 per nm²", "Si(111), with one H on each top Si atom, at 7.8 per nm²"], "about": "r²SCAN+rVV10, on the lowest structures that a search on learned potentials and DFT's relaxations found. A mean or a change counts from the starting surface. RPBE, rev-vdW-DF2 and HSE06 are single points on the r²SCAN+rVV10 structures and lattice, and of those only rev-vdW-DF2 has dispersion. The cell keeps the untreated lattice, so a modified layer can be strained. Energies have no zero-point, thermal or spin–orbit terms, and none is a barrier. Against measurements, r²SCAN+rVV10 overbound atoms on metals by a mean 12% of their bonds (28% for halogens), where RPBE erred by 5%, and its shifts of levels were off by 38%. Both missed our marks. No binding energy was checked on a semiconductor."}, {"for": ["diamond(111), with one H on each top C atom, at 18.3 per nm²"], "about": "r²SCAN+rVV10, on the lowest structures that a search on learned potentials and DFT's relaxations found. A mean or a change counts from the starting surface. RPBE, rev-vdW-DF2 and HSE06 are single points on the r²SCAN+rVV10 structures and lattice, and of those only rev-vdW-DF2 has dispersion. The cell keeps the untreated lattice, so a modified layer can be strained. Energies have no zero-point, thermal or spin–orbit terms, and none is a barrier. Against measurements, r²SCAN+rVV10 overbound atoms on metals by a mean 12% of their bonds (28% for halogens), where RPBE erred by 5%, and its shifts of levels were off by 38%. Both missed our marks. No binding energy was checked on a semiconductor. A rebuilt layer's shift of levels depends on the structure that its search ended in, which all the methods share. In 76 such layers a second search moved it by a mean 22% (0.24 eV) in r²SCAN+rVV10, and by up to 2 eV, with a change of sign. It moved 78 plain overlayers' shifts by a mean 4%, and seven of those by 0.05 to 0.5 eV."}], "members": [{"member": "Ge(111), with one H on each top Ge atom, at 7.2 per nm²", "r²SCAN+rVV10": 1.28, "RPBE": 1.15, "rev-vdW-DF2": 1.16, "HSE06": 1.33}, {"member": "Si(111), with one H on each top Si atom, at 7.8 per nm²", "r²SCAN+rVV10": 0.78, "RPBE": 0.65, "rev-vdW-DF2": 0.7, "HSE06": 0.85}, {"member": "diamond(111), with one H on each top C atom, at 18.3 per nm²", "note": "Its own record lists a doubt.", "RPBE": 2.34, "rev-vdW-DF2": 2.21, "HSE06": 2.53}]}]}